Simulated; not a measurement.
{"formula": "KCu2NbS4", "space_group": "Ama2", "property": "Pockels effect", "method": {"name": "r²SCAN perturbation theory for χ⁽²⁾, the Raman tensors, the Born charges and the vibrations at Γ, in a clamped cell at 0 K and at low optical frequency", "program": "The DFT code, with our own scripts for combining those by Veithen, Gonze and Ghosez's formula", "known_error": "In our tests on ten bulk crystals with gaps over 1.5 eV in r²SCAN, a main entry was typically 16% from the measured one and 0.6 to 1.3 times it, but three or four times off against films of AlN and GaN, and other entries were rougher."}, "notes": ["r is in Voigt's notation, with x, y and z along a, b and c. Symmetry gives the entries that aren't listed, and all change sign in the inverted crystal.", "Each largest value is over all polarisations of the light and directions of the field. The field's sense, which isn't given, is the one that makes r positive, and its parts' signs follow that.", "A field E changes the refractive index n by −n³rE/2.", "Copper's filled 3d levels lie too high in r²SCAN, which often makes the gap far too narrow, so the electrons' response may be several times too large.", "The remaining notes are on the crystal's structure and ground state.", "r²SCAN puts Cu's and Ag's filled d levels too high, so such a compound's gap is typically 0.6 to 1.1 eV too narrow, and can close."], "values": {"largest_r_pm_per_V": 2.35, "largest_n3r_pm_per_V": 28.4, "largest_n3r_over_the_permittivity_along_the_field_pm_per_V": 2.22, "of_the_largest_r": {"light_polarised": "at θ = 45° from z and φ = 0° from x", "field": "at θ = 88° from z and φ = 0° from x", "electrons_part_pm_per_V": 1.26, "ions_part_pm_per_V": 1.09, "clamped_permittivity_along_the_field": 13.2, "vibrations_that_give_most": [{"frequency_cm-1": 41, "part_pm_per_V": 0.72, "kinetic_energy": "44% on K, 35% on S and 18% on Cu"}, {"frequency_cm-1": 54, "part_pm_per_V": 0.55, "kinetic_energy": "45% on K, 32% on Cu and 23% on S"}]}, "of_the_largest_n3r_over_the_permittivity": {"light_polarised": "at θ = 37° from z and φ = 90° from x", "field": "at θ = 60° from z and φ = 90° from x", "refractive_index": 2.281, "r_pm_per_V": 1.58, "electrons_part_pm_per_V": 1.26, "ions_part_pm_per_V": 0.32, "clamped_permittivity_along_the_field": 8.45, "vibrations_that_give_most": [{"frequency_cm-1": 81, "part_pm_per_V": 0.44, "kinetic_energy": "90% on K"}, {"frequency_cm-1": 57, "part_pm_per_V": 0.23, "kinetic_energy": "89% on K"}]}, "r_pm_per_V": {"r51": -2.35, "r42": 1.24, "r13": -1.18, "r23": 1.13, "r33": 1.05}, "electrons_parts_pm_per_V": {"r51": -1.24, "r42": 1.08, "r13": -1.49, "r23": 1.39, "r33": 0.31}, "ions_parts_pm_per_V": {"r51": -1.11, "r42": 0.16, "r13": 0.31, "r23": -0.27, "r33": 0.74}, "refractive_indices_for_light_polarised": {"along a": 2.189, "along b": 2.115, "along c": 2.4}}, "structure": {"cell": {"a": 7.448, "b": 18.413, "c": 5.502}, "sites": [["K", "4b", 0.25, 0.1787, 0], ["Cu", "4a", 0, 0, 0.272], ["Cu", "4b", 0.25, 0.3957, 0.2525], ["Nb", "4b", 0.25, 0.3887, 0.7524], ["S", "4b", 0.25, 0.2917, 0.4938], ["S", "4b", 0.25, 0.494, 0.5174], ["S", "8c", -0.0007, 0.1053, 0.4992]], "relaxed_in": "r²SCAN", "starting_structure": "a calculated one from the Materials Project"}, "ground_state": {"method": "r²SCAN", "program": "dft", "energy_above_hull_meV_per_atom": 0, "magnetic_order": "none"}, "notes_on_the_results": {"notes": ["The electrons' response keeps r²SCAN's own gap, which is about 1.9 eV on its k-mesh, though a mesh can miss the band edges. The cell is clamped, as above its acoustic resonances, so the part that a piezoelectric strain adds is left out.", "An assumed error of 0.06 eV/Å² in the force constants could change the largest r by about 0.26 pm/V.", "The product n³r is largest for about the same light and field as r."]}, "run_times": {"this_property": ["r²SCAN DFPT Raman tensors and χ⁽²⁾ with their ground state (16 atoms, 48 k-points, 180-point k-mesh for the density and further k-points of its own for the field's response): 4.2 min on 16 vCPUs (Intel Xeon).", "r²SCAN DFPT Γ-point phonons, permittivity and Born charges with their ground state (16 atoms, 48 k-points, further k-points of its own for the field's response): 4.5 min on 4 vCPUs (Intel Xeon Platinum 8488C).", "r²SCAN DFPT Γ-point phonons with their ground state (16 atoms, 162 k-points): 7 s on one H100 GPU.", "Together these used 85 vCPU-minutes and 7 s of an H100."]}}